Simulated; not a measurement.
{"formula": "MnAlF5", "space_group": "C2/c", "property": "magnetic ground state among collinear orders", "method": {"name": "r²SCAN+U (U = 1.7 eV on Mn)", "program": "dft", "known_error": "On oxides and halides with a U in our tests, it told rightly whether a magnet has a net moment or is an antiferromagnet in 158 of 184, missed measured ordered moments by 0.3 μB on average, and gave an order to 10 of 11 that really have none. Its competing phases and elements may have used any of our builds. Put on one zero, their energies agreed within 0.13 meV per atom in nine of ten, but about one magnetic run in fifty ended in another state."}, "notes": ["The moments are spins alone, and a site's is that within a sphere whose radius is about 0.4 of its atom's shortest bond.", "In our tests on five chlorides and bromides, the gap in r²SCAN with a U was up to 1.5 eV too narrow. We have tested no fluoride, whose gap may be several eV too narrow."], "caution": "Some of these results are doubtful; see the notes after them.", "values": {"magnetic_order": "antiferromagnetic", "kind_of_order_is_decided_in_this_method": true, "net_moment_μB_per_formula_unit": 0.0, "site_moments_μB": {"Mn": [4.2, -4.2]}, "list_of_orders": [{"order": "the ground state's order (spins opposed in all of the Mn–Mn pairs at 3.61 Å, all at 4.98 Å and none at 5.21 Å)", "energy_meV_per_magnetic_atom": -1.5}, {"order": "spins opposed in all of the Mn–Mn pairs at 3.61 Å, none at 4.98 Å and all at 5.21 Å", "energy_meV_per_magnetic_atom": -1.5}, {"order": "spins opposed in all of the Mn–Mn pairs at 3.61 Å, half at 4.98 Å and half at 5.21 Å", "energy_meV_per_magnetic_atom": -1.4}, {"order": "spins opposed in half of the Mn–Mn pairs at 3.61 Å, half at 4.98 Å and all at 5.21 Å", "energy_meV_per_magnetic_atom": -0.9}, {"order": "parallel spins", "energy_meV_per_magnetic_atom": 0}]}, "structure": {"cell": {"a": 8.4, "b": 6.174, "c": 7.171, "beta": 115.35}, "sites": [["Mn", "4e", 0, 0.4671, 0.25], ["Al", "4a", 0, 0, 0], ["F", "4e", 0, 0.0544, 0.25], ["F", "8f", 0.015, 0.2905, 0.9776], ["F", "8f", 0.2327, 0.0234, 0.6198]], "relaxed_in": "r²SCAN+U (U = 1.7 eV on Mn)", "starting_structure": "a calculated one from the Open Quantum Materials Database"}, "ground_state": {"method": "r²SCAN+U", "program": "dft", "energy_above_hull_meV_per_atom": 13}, "notes_on_the_results": {"notes": ["By their coarse meshes of k-points, the list's energies can be several meV off.", "Spins are opposed in all of the Mn–Mn pairs at 3.61 Å and in all at 4.98 Å. The spins form alternating (001) layers, 3.2 Å apart.", "This is the lowest state found from ten collinear starts. The list's distances and energies, per Mn, are from rougher runs with fewer k-points, on the structure relaxed from parallel spins. With the full k-points, and relaxed only where that promised a gain, this state lies 1.5 meV per Mn below parallel spins. Relaxing this order promised next to no gain, so its structure is the one to which the parallel start relaxed. The list leaves out further states, from −0.9 up."]}}